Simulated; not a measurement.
{"formula": "Ag2Te", "space_group": "P42_12", "property": "relaxed structure and formation energy", "method": {"name": "r²SCAN+rVV10", "program": "dft", "known_error": "On layered crystals in our tests, it missed measured formation enthalpies by 0.08 eV per atom and volumes by 1.9% on average. Its competing phases and elements may have used any of our builds. Put on one zero, their energies agreed within 0.13 meV per atom in nine of ten, but about one magnetic run in fifty ended in another state."}, "notes": ["The values with spin–orbit coupling rest on a further run, with no atom moved. All the others leave it out.", "The hull is built from a list of measured and predicted phases of these elements, in the same method. Most of those were relaxed by a learned potential and then loosely by DFT, which in a few left the potential's cell as it was.", "In our tests the cohesive energies of 22 transition metals missed by 0.4 eV per atom on average, and a compound carries its elements' errors in proportion.", "The formation energy is relative to fcc Ag and trigonal Te.", "r²SCAN+rVV10 puts Cu's and Ag's filled d levels too high, so such a compound's gap is typically 0.6 to 1.1 eV too narrow, and can close."], "caution": "Some of these results are doubtful; see the notes after them.", "values": {"formation_energy_eV_per_atom": -0.035, "energy_above_hull_meV_per_atom": 46, "cohesive_energy_eV_per_atom": 2.98, "band_gap_eV": 0.0, "states_at_fermi_level_per_eV_per_atom": 0.015, "unenhanced_sommerfeld_coefficient_mJ_per_K2_per_mol_of_atoms": 0.04, "density_g_per_cm3": 7.51, "volume_Å3_per_atom": 25.3, "magnetic_order": "none", "formation_energy_with_spin_orbit_eV_per_atom": -0.03, "band_gap_with_spin_orbit_eV": 0.0, "states_at_fermi_level_with_spin_orbit_per_eV_per_atom": 0.017, "dimensions_of_bonding": 2, "is_polar": false, "nearest_neighbours_Å": {"Ag–Te": 2.72}, "neighbours": {"Ag": "4 Te (2 at 2.72 and 2 at 3.63 Å) and 5 Ag (4 at 2.92 and 1 at 2.94 Å)", "Te": "8 Ag (4 at 2.72 and 4 at 3.63 Å)"}, "lowest_mixture_of_other_formulas": [{"formula": "AgTe", "space_group": "Pnma", "share_of_atoms": 0.667, "formation_energy_eV_per_atom": -0.053, "structure_is_from": "the Materials Project"}, {"formula": "Ag", "share_of_atoms": 0.333}], "energy_above_that_mixture_meV_per_atom": 0}, "measured": ["Measured on Ag2Te (P21/c): band gap 0.06 eV.", "Measured on Ag2Te (P21/c): cohesive energy 2.82 eV per atom (heats of formation).", "Measured on Ag2Te (hessite, orthorhombic, P21/c): density 8.35 g/cm³ (calculated from X-ray cell).", "Measured on Ag2Te (P21/c): density 8.35 g/cm³.", "Measured on Ag2Te (hessite, P21/c): density 8.4 g/cm³.", "Measured on Ag2Te (orthorhombic): formation enthalpy -36 kJ/mol (298 K).", "Measured on Ag2Te (P21/c): formation enthalpy -36 kJ/mol (298.15 K).", "Measured on Ag2Te (P21/c): volume 22.56 Å³/atom (297 K, diffraction)."], "structure": {"cell": {"a": 5.644, "c": 4.764}, "sites": [["Ag", "4e", 0.1841, 0.1841, 0], ["Te", "2c", 0, 0.5, 0.3732]], "relaxed_in": "r²SCAN+rVV10", "before_relaxation": {"source": "a guess, made by putting other elements into another crystal's structure, and relaxing or resizing it with learned potentials", "space_group": "P2_1", "cell": {"a": 4.707, "b": 5.864, "c": 5.9, "beta": 90.18}, "sites": [["Ag", "2a", 0.0079, 0, 0.4771], ["Ag", "2a", 0.0094, 0.0471, 0.9777], ["Te", "2a", 0.3685, 0.7663, 0.7512]]}}, "notes_on_the_results": {"notes": ["DFT reaches this structure both by itself and after a learned potential has taken the relaxation's first steps. No distortion of lower symmetry was looked for, except any that an order of spins or orbitals brings, so the crystal may be unstable against one.", "The states at the Fermi level are averaged over about 0.1 eV. The mesh of k-points doesn't resolve so few, so they and the Sommerfeld coefficient are only rough.", "The crystal's relaxation began in space group P2_1 with 6 atoms in the primitive cell, and ended within 0.03 Å of the higher symmetry of space group P42_12.", "Through its 4 Te, Ag shares edges with 8 Ag, and corners with 12 Ag (Ag–Te–Ag 122 to 165°).", "The strongest bonds, judged by their lengths, form layers, and the shortest contact between those is Ag–Te at 3.63 Å. The longer bonds between the layers would make it count as three-dimensional if all were about 0.1 Å shorter, so calling it layered says little about how firmly the layers hold.", "The crystal lies 46 meV per atom above another structure of this formula, a measured one (COD 2001429) in space group P2_1/c. That structure has a formation energy of −0.081 eV per atom and 22.6 Å³ per atom, and is listed with 12 atoms in its primitive cell. On its own mesh of k-points, that structure's gap is zero in r²SCAN+rVV10.", "No lower state came from starting with parallel spins.", "It has no gap, as the valence and conduction bands overlap, by at least 0.17 eV.", "With spin–orbit coupling it has no gap, as the valence and conduction bands overlap by at least 0.31 eV. Without it there is none, as they overlap by at least 0.17 eV. The two overlaps come from different k-points, so a change in them needn't all be the coupling's."]}, "run_times": {"relaxation_and_ground_state": ["The learned potential PET-MAD, first guess at the structure, which DFT may not use (6 atoms): 14 s on 4 vCPUs (AMD EPYC).", "r²SCAN+rVV10 single point, 5 runs (6 atoms): from 14 s (54 k-points, spin-polarised) to 24 s (200 k-points, spin-polarised, light settings) on 4 vCPUs (AMD EPYC), summing to 86 s.", "r²SCAN+rVV10 relaxation, 2 runs (6 atoms): 23 s (240 k-points, 11 steps) and 23 s (588 k-points, 5 steps) on 16 vCPUs (AMD EPYC).", "r²SCAN+rVV10 relaxation, 2 runs (6 atoms): 15 s (96 k-points, 3 steps) and 17 s (54 k-points, 7 steps) on 4 vCPUs (AMD EPYC).", "r²SCAN+rVV10 single point with band energies, 2 runs (6 atoms, 280 k-points): 16 s (bands at 409 k-points) and 38 s (bands at 1,386 k-points) on 16 vCPUs (AMD EPYC).", "r²SCAN+rVV10 single point with band energies (6 atoms, 280 k-points, bands at 16 k-points): 20 s on 4 vCPUs (AMD EPYC).", "r²SCAN+rVV10 single point with density of states (6 atoms, 128 k-points, 1,024-point k-mesh for the density of states): 16 s on 16 vCPUs (AMD EPYC).", "r²SCAN+rVV10+SOC single point with density of states (6 atoms, 128 k-points, 1,024-point k-mesh for the density of states): 39 s on 16 vCPUs (AMD EPYC).", "r²SCAN+rVV10+SOC single point with band energies (6 atoms, 128 k-points, bands at 15 k-points): 15 s on 16 vCPUs (AMD EPYC).", "Together these used 55 vCPU-minutes."]}}